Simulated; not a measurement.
{"formula": "Rh2PdGe2", "space_group": "P4/mbm", "property": "Bader charges", "method": {"name": "r²SCAN, with Bader's analysis of the density", "program": "our DFT code", "known_error": "In our tests on over 100 crystals, our DFT code's and VASP's mean charges of an element differed by 0.01 e in the median, and by about 0.3 e at most, in perchlorates, where our DFT code's match a calculation with all the electrons."}, "notes": ["A Bader charge is not an oxidation state: in a salt it's usually smaller, and in an alloy it also counts how the atoms share the space.", "Our own script averages the atoms' charges, and gives any maximum of the density on a bond between two like atoms of a non-metal or metalloid to those atoms.", "Electrons between the atoms, as in an electride, count as an atom's unless the density has a maximum there."], "values": {"mean_charges_e": {"Rh": -0.38, "Pd": -0.14, "Ge": 0.45}, "mean_basin_volumes_Å3": {"Rh": 15.5, "Pd": 16.6, "Ge": 12.4}}, "structure": {"cell": {"a": 7.1, "c": 2.868}, "sites": [["Rh", "4g", 0.1421, 0.6421, 0], ["Pd", "2b", 0, 0, 0.5], ["Ge", "4h", 0.3449, 0.8449, 0.5]], "relaxed_in": "r²SCAN", "starting_structure": "a calculated one from the Alexandria database"}, "ground_state": {"method": "r²SCAN", "program": "our DFT code", "energy_above_hull_meV_per_atom": 79, "magnetic_order": "none"}, "run_times": {"this_property": ["Our DFT code, r²SCAN single point with Bader charges (10 atoms, 600 k-points): 56 s on 4 vCPUs (Intel Xeon)."]}}